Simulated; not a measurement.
{"film": "amorphous In–Ga–Zn oxide (In:Ga:Zn = 1:3:6)", "defect": "one H in an oxygen vacancy", "method": "Plane-wave PAW DFT in VASP 6.6.1, with the potentials In_d, Ga_d_GW, Zn, O and H, at 450 eV, in a periodic amorphous cell of about 72 metal atoms, made self-consistent at the one k-point (¼, ¼, ¼). Each run begins with a rough one in PBEsol, which in a charged cell gives a BRMIX warning, as it starts from neutral atoms. Every run is a single point at a structure that r²SCAN relaxed in our DFT code, in a cell that a learned potential had quenched. A defect's structure is a minimum from a search about one site. It needn't be the lowest there, nor its charge the stable one. The cell has one defect for about 100 O, and a uniform background cancels any charge. Its O are matched to the perfect film's by the least movement, which also names any vacant site, and a distance from the defect is from the nearest of that site and its H. r²SCAN and LAK are meta-GGAs, and HSE06 is a screened hybrid. A shift is a core electron's binding energy, as XPS sees it, less its element's mean in the perfect cell. An initial-state shift has no hole, and is that of the depth of r²SCAN's 1s level, for the metals too. A shift with the hole comes from the cost in total energy of taking an electron from one atom's O 1s, In 3d, Ga 2p or Zn 2p shell and out of the cell, while the valence electrons relax, without spin, and the atoms and the other core electrons are held. That cost less the 1s level's depth is set against its mean over eight O, or two atoms of that metal, drawn at random from the perfect cell, and the difference is added to the initial-state shift. A defect's cell is aligned with the perfect one on the levels of the half of the atoms that lie furthest from the defect. The atoms described are any hydroxyl's O, the nearest metal to any H on metal and, where electrons are trapped, the nearby metal or pair of metals whose spheres gain most s electrons in r²SCAN. Beside an H, those must also match the metals that hold the electrons in our DFT code. If that leaves no O or no metal, the most changed one is added, which is that within 4 Å whose 1s level the defect moves most, up or down. In, Ga and Zn count as bonded to O within 2.65, 2.35 and 2.5 Å, and to H within 2.45, 2.2 and 2.25, and H to O within 1.3.", "film's_making": "The film is modelled by 8 cubic, periodic and stoichiometric cells of 154 atoms, with no surface and no hydrogen of their own. A learned potential cooled each from a melt, at 10 K/ps from 1,900 to 700 K, at no pressure. r²SCAN relaxed the cells to zero pressure, though a cube keeps a shear stress of about 1 GPa, and aged them: it put a vacancy (neutral, and +2) or a proton at each O, or a hydride beside each metal atom, relaxed, undid that and relaxed again, and kept any form that was over 0.04 eV lower with no O–O or metal–metal bond. A wider search can still find lower ones. A sputtered or ALD film isn't made so, and its structure may differ.", "known_errors": "An initial-state shift can have the wrong sign beside a defect: in our first 450 or so defects, r²SCAN's hole added 0.4 to 1.0 eV at a hydroxyl, and took 0.3 to 1.0 eV from a metal with trapped electrons, 0.2 ± 0.1 from a hydride's metal and 0.1 ± 0.2 from an O beside a vacancy. Beside a charged defect that was alone, with no free carriers, the shifts would be roughly 0.2 eV higher for each positive charge and lower for each negative one, which can be 100% of them, and that isn't added. The few drawn atoms leave the zero of the shifts with a hole unsure by about 0.04 eV, or 8% of a shift of 0.5 eV. In five defects' cells, a cutoff of 600 eV or four k-points moved r²SCAN's shifts by at most 0.01 eV, or 2% of their mean size. Between gases, such shifts were within about 5% of those of PySCF with all electrons, though each metal had only two or three gases. No larger cell was tried, and no second code has repeated a film.", "lab_check": "Against hydroxyls' measured O 1s shifts in eight crystalline hydroxides and oxyhydroxides, r²SCAN's were 14% (0.16 eV) off on average, mostly too small, which passes our bar of 25%. LAK's and HSE06's were 12% off. In amorphous InGaZnO₄, ZnGa₂O₄ and ZnAl₂O₄, seven separations of O 1s from a metal's line, less the same in that metal's own oxide, were 92% (0.23 eV) off in r²SCAN, which misses that bar, though the sources themselves scatter by 0.1 to 0.3 eV. The shifts of metal–metal bonds in GaSe and InSe had the right sign and were 33% too small, but are too few for a test. No shift at a vacancy or a hydride was checked.", "series": "XPS shifts: single H atoms in oxygen vacancies in amorphous In–Ga–Zn oxide (In:Ga:Zn = 1:3:6)", "cell": {"name": "cell 6, site 124", "atoms_with_no_defect": "In7 Ga21 Zn42 O84", "side_Å": 12.43, "film's_density_g/cm³": 5.44}, "charge": "−1", "hydrogen_is": "H on metal", "metals_about_the_vacant_site_in_the_perfect_film": "GaZn2", "atoms_within_4_Å_of_the_defect_or_described_below,_by_their_numbers_in_this_cell,_xyz_in_Å": "the vacant site: -0.08 0.31 0.12; H 153: 0.00 0.00 0.00; Ga 7: 1.42 -0.69 0.45; Zn 61: -1.04 0.88 -1.46; Zn 31: -2.06 1.28 1.34; O 114: 2.57 0.01 -0.90; O 77: -0.56 2.34 1.93; O 148: -0.20 -2.07 1.88; O 141: 0.58 1.71 -2.29; O 132: -2.66 1.35 -0.55; Ga 21: 2.08 1.73 -1.25; O 116: 1.77 -2.44 0.07; O 99: 2.34 0.00 1.90; O 152: 1.80 2.73 0.28; O 74: -2.53 -0.63 1.78; O 117: -1.03 -0.37 -2.96; Zn 46: 2.25 1.91 1.99; Zn 51: -2.11 -2.43 1.07; O 147: -1.67 -2.84 -0.82; Zn 40: 0.16 -3.50 -0.07; Zn 49: -1.29 -1.11 3.18; Zn 48: 0.07 3.94 0.70; Zn 50: 0.71 0.31 -3.65; Zn 59: -0.99 -2.35 -2.74; Ga 14: -0.21 1.86 3.66; O 110: -0.85 3.91 -1.11; In 0: -3.94 2.75 2.40", "about_this_form": ["A wider search in r²SCAN has since found a lower form at this site and charge.", "In r²SCAN this form's highest filled level lies over the conduction edge or within 0.3 eV of it, so in a larger cell the band may take its electrons.", "Its H is bonded as at charge +1, and metals nearby trap the two further electrons. Except in Ga-rich films with no In, such forms nearly always lie over their site's form at +1 in HSE06, even with the Fermi level at the conduction edge."], "atoms": [{"line": "O 1s of atom 132", "is": "the most changed O within 4 Å", "neighbours_(and_how_many_O_each_metal_has)": "Zn at 1.92 Å (3 O), Zn at 1.99 Å (3 O), Zn at 2.01 Å (4 O), Zn at 2.09 Å (4 O)", "from_the_defect_Å": 2.86, "in_the_perfect_film": "Zn at 1.94 Å (4 O), Zn at 2.00 Å (4 O), Zn at 2.00 Å (4 O), Zn at 2.03 Å (4 O)", "moved_from_there_Å": 0.05, "initial-state_shift_in_r²SCAN_eV": 0.33, "of_which_the_change_from_the_perfect_film_eV": 0.33, "shift_with_the_hole_eV": {"r²SCAN": 0.01, "LAK": -0.04, "HSE06": -0.05}}, {"line": "Ga 2p of atom 7", "is": "the nearest metal to an H on metal", "neighbours": "O at 1.82, 1.85 and 1.90 Å; H at 1.64 Å; nearest metal Ga at 3.03 Å", "from_the_defect_Å": 1.64, "in_the_perfect_film": "O at 1.82, 1.82, 1.85 and 1.91 Å; nearest metal Ga at 3.00 Å", "moved_from_there_Å": 0.06, "initial-state_shift_in_r²SCAN_eV": -0.01, "of_which_the_change_from_the_perfect_film_eV": 0.59, "shift_with_the_hole_eV": {"r²SCAN": -0.2, "LAK": -0.21, "HSE06": -0.19}}, {"line": "In 3d of atom 0", "is": "a metal with a share of the trapped electrons", "neighbours": "O at 2.13, 2.17, 2.27 and 2.36 Å; nearest metal Zn at 2.61 Å", "from_the_defect_Å": 5.11, "in_the_perfect_film": "O at 2.10, 2.13, 2.17, 2.17 and 2.17 Å; nearest metal Ga at 3.03 Å", "moved_from_there_Å": 0.1, "s_electrons_gained_in_r²SCAN": 0.2, "initial-state_shift_in_r²SCAN_eV": -0.21, "of_which_the_change_from_the_perfect_film_eV": -0.14, "shift_with_the_hole_eV": {"r²SCAN": -0.96, "LAK": -1.02, "HSE06": -1.12}}, {"line": "Zn 2p of atom 31", "is": "a metal with a share of the trapped electrons", "neighbours": "O at 1.94, 1.99 and 2.01 Å; nearest metal In at 2.61 Å", "from_the_defect_Å": 2.53, "in_the_perfect_film": "O at 1.91, 1.95, 1.95 and 2.00 Å; nearest metal Zn at 2.68 Å", "moved_from_there_Å": 0.74, "s_electrons_gained_in_r²SCAN": 0.05, "initial-state_shift_in_r²SCAN_eV": 0.62, "of_which_the_change_from_the_perfect_film_eV": 0.89, "shift_with_the_hole_eV": {"r²SCAN": -0.21, "LAK": -0.3, "HSE06": -0.33}}], "other_atoms_within_4_Å": {"columns": "the atom (and its neighbours), its distance from the defect in Å, its initial-state shift in r²SCAN, and the change in that from the perfect film, in eV", "rows": ["Zn 61 (3 O and 1 H, was 4 O) 1.93 0.84 0.90", "O 114 (Ga2Zn) 2.72 -0.25 0.14", "O 77 (GaZn2, was InGaZn) 2.77 -0.01 -0.25", "O 148 (GaZn3) 2.80 -0.14 0.14", "O 141 (GaZn3) 2.86 0.27 0.24", "Ga 21 (4 O) 2.92 -0.28 0.06", "O 116 (GaZn2) 3.01 -0.37 0.07", "O 99 (GaZn2) 3.01 -0.10 0.26", "O 152 (InGaZn2) 3.07 -0.01 -0.13", "O 74 (Zn4) 3.11 0.09 0.17", "O 117 (Zn4) 3.16 0.20 0.13", "Zn 46 (4 O) 3.39 -0.06 0.19", "Zn 51 (4 O) 3.39 0.44 0.15", "O 147 (GaZn3) 3.40 0.52 0.07", "Zn 40 (5 O) 3.51 0.33 0.06", "Zn 49 (4 O) 3.59 0.27 -0.08", "Zn 48 (5 O, was 4 O) 3.68 -0.16 -0.50", "Zn 50 (4 O) 3.73 0.09 0.13", "Zn 59 (4 O) 3.74 0.32 0.09", "Ga 14 (4 O) 3.87 0.38 0.03", "O 110 (Zn4) 3.88 -0.43 -0.13"]}, "initial-state_shifts_in_r²SCAN_of_the_cell's_83_O": {"mean_change_from_the_perfect_film_of_the_12_within_4_Å_eV": 0.09, "greatest_eV": {"here": 0.94, "at_the_same_sites_in_the_perfect_film": 1.05}, "number_over_+0.8_eV": {"here": 2, "at_the_same_sites_in_the_perfect_film": 3}}, "rough_addition_to_the_shifts_beside_the_defect_if_it_were_alone,_with_no_background_or_free_carriers,_as_a_point_charge_in_the_film's_calculated_static_permittivity_eV": -0.24, "mean_seconds_for_one_hole_on_16_vCPUs,_with_the_last_two_starting_from_r²SCAN's_orbitals": {"the start in PBEsol": 204, "r²SCAN": 291, "LAK": 396, "HSE06": 2492}, "run_times": ["r²SCAN ground state, with core levels and field gradients, in VASP, 2 runs (154 atoms): 434 to 548 s each on 16 vCPUs (Intel Xeon).", "single points with a core hole in r²SCAN, then LAK, then HSE06, in VASP, 4 runs (154 atoms): 2,933 to 3,743 s each on 16 vCPUs (AMD EPYC, Intel Xeon).", "LAK ground state, with core levels and field gradients, in VASP (154 atoms): 762 s on 16 vCPUs (Intel Xeon).", "HSE06 ground state, with core levels and field gradients, in VASP (154 atoms): 2,543 s on 16 vCPUs (AMD EPYC)."]}